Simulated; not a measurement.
{"formula": "Mg8NiZn2", "space_group": "C2/m", "property": "relaxed structure and formation energy", "method": {"name": "r²SCAN", "program": "dft", "known_error": "On alloys and other crystals with few anions or none in our tests, it missed measured formation enthalpies by 0.05 eV per atom and volumes by 1.5% on average. Its competing phases and elements may have used any of our builds. Put on one zero, their energies agreed within 0.13 meV per atom in nine of ten, but about one magnetic run in fifty ended in another state."}, "notes": ["A learned potential took the relaxation's first steps, and DFT finished it. No distortion of lower symmetry was looked for, except any that an order of spins or orbitals brings, so the crystal may be unstable against one.", "The hull is built from a list of measured and predicted phases of these elements, in the same method. Most of those were relaxed by a learned potential and then loosely by DFT, which in a few left the potential's cell as it was.", "In our tests the cohesive energies of 22 transition metals missed by 0.4 eV per atom on average, and a compound carries its elements' errors in proportion.", "The states at the Fermi level are averaged over about 0.1 eV.", "A label such as Mg1 counts that element's sites, in the structure's order.", "The formation energy is relative to hcp Mg, ferromagnetic fcc Ni and hcp Zn.", "Our list of phases has no other structure of this formula, so none was compared."], "structure": {"cell": {"a": 15.233, "b": 4.597, "c": 6.493, "beta": 112.84}, "sites": [["Mg", "4i", 0.102, 0, 0.4258], ["Mg", "4i", 0.1574, 0, 0.9292], ["Mg", "4i", 0.3124, 0, 0.7441], ["Mg", "4i", 0.4813, 0, 0.2149], ["Ni", "2a", 0, 0, 0], ["Zn", "4i", 0.3192, 0, 0.3214]], "relaxed_in": "r²SCAN", "before_relaxation": {"source": "a calculated one from the Alexandria database", "space_group": "C2/m", "cell": {"a": 15.443, "b": 4.624, "c": 6.519, "beta": 112.63}, "sites": [["Mg", "4i", 0.1003, 0, 0.426], ["Mg", "4i", 0.1563, 0, 0.9294], ["Mg", "4i", 0.3111, 0, 0.7417], ["Mg", "4i", 0.4813, 0, 0.2134], ["Ni", "2a", 0, 0, 0], ["Zn", "4i", 0.3198, 0, 0.319]]}}, "values": {"formation_energy_eV_per_atom": -0.038, "energy_above_hull_meV_per_atom": 66, "cohesive_energy_eV_per_atom": 1.97, "band_gap_eV": 0.0, "states_at_fermi_level_per_eV_per_atom": 0.32, "unenhanced_sommerfeld_coefficient_mJ_per_K2_per_mol_of_atoms": 0.74, "density_g_per_cm3": 3.04, "volume_Å3_per_atom": 19.05, "magnetic_order": "none", "dimensions_of_bonding": 3, "is_polar": false, "nearest_neighbours_Å": {"Mg–Ni": 2.59, "Mg–Zn": 2.77}, "neighbours": {"Mg1": "1 Ni at 2.59 Å, 2 Zn at 2.81 Å and 6 Mg at 2.93 to 3.07 Å", "Mg2": "1 Ni at 2.61 Å, 3 Zn (1 at 2.77 and 2 at 2.92 Å) and 6 Mg (2 at 3.02 and 4 at 3.04 Å)", "Mg3": "3 Zn (1 at 2.79 and 2 at 2.97 Å) and 8 Mg at 3.04 to 3.14 Å", "Mg4": "2 Ni at 2.76 Å, 2 Zn at 2.81 and 3.35 Å and 8 Mg (7 at 2.93 to 3.14 and 1 at 3.52 Å)", "Ni": "8 Mg (2 at 2.59, 2 at 2.61 and 4 at 2.76 Å) [distorted cube]", "Zn": "10 Mg (9 at 2.77 to 2.97 and 1 at 3.35 Å)"}, "lowest_mixture_of_other_formulas": [{"formula": "Mg", "share_of_atoms": 0.591}, {"formula": "Mg2NiZn3", "space_group": "R-3m", "share_of_atoms": 0.273, "formation_energy_eV_per_atom": -0.253, "structure_is_from": "Alexandria"}, {"formula": "MgNiZn", "space_group": "Imma", "share_of_atoms": 0.136, "formation_energy_eV_per_atom": -0.257, "structure_is_by_analogy": true}], "energy_above_that_mixture_meV_per_atom": 66}, "notes_on_the_results": {"notes": ["No moments survive from a start with parallel spins."]}, "run_times": {"relaxation_and_ground_state": ["The learned potential PET-OMat, first guess at the structure, which DFT may not use (11 atoms): 15 s on 4 vCPUs (AMD EPYC).", "r²SCAN single point, 2 runs (11 atoms): 10 s (160 k-points, light settings) and 13 s (48 k-points, spin-polarised) on 4 vCPUs (AMD EPYC).", "r²SCAN single point, 2 runs (11 atoms): 7 s (160 k-points, spin-polarised, light settings) and 9 s (432 k-points) on 16 vCPUs (AMD EPYC).", "r²SCAN relaxation, 2 runs (11 atoms): 13 s (200 k-points, 5 steps) and 23 s (432 k-points, 6 steps) on 16 vCPUs (AMD EPYC).", "r²SCAN single point with band energies (11 atoms, 243 k-points, bands at 296 k-points): 12 s on 16 vCPUs (AMD EPYC).", "Together these used 20 vCPU-minutes."]}}